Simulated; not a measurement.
{"material": "amorphous Sb₁₃Ge₉S₇₈", "family": "infrared chalcogenide glasses", "design": {"base": "S", "second": "Sb", "second_percent": 13, "third": "Ge", "third_percent": 9, "fourth": null, "fourth_percent": 0}, "nominal_atomic_percent": {"Ge": 9.0, "S": 78.0, "Sb": 13.0}, "method": "One cell of this glass, which learned potentials quenched from the melt and DFT then relaxed. One cell's values scatter about the glass's. The melts were cooled under a load, which was chosen to bring six trial glasses near their measured densities. So fast a quench leaves more disorder than a real glass has, and the composition may really crystallise or unmix. The cells were relaxed in r²SCAN+rVV10 at one k-point, without spin, first by VASP and then more tightly by our DFT code, which moved this cell's atoms by up to 1.29 Å. The density, the neighbours, the spectrum and HSE06's levels are our DFT code's, of the cells as it left them. The moduli, the formation energy and any dielectric constant are VASP's, of the cells as VASP had left them. A cell counts as relaxed if no force is over 0.15 eV/Å. A learned potential proposes how the ions follow a strain or a field, and directions in which it slides are pinned. That can leave one cell's modulus a fifth too high. The moduli are Voigt's averages, an upper bound. Neighbours are counted within 0.4 Å of the sum of their covalent radii but not across four-membered rings, and their means are over the atoms. The mean bond length averages each kind of bond's median. The formation energy is from the elements' crystals and molecules, whose runs had their own cutoff and k-meshes, with no correction. The electrons' responses are plain r²SCAN's. The spectrum is our DFT code's, of independent electrons on a 2×2×2 mesh, with the empty bands raised by HSE06's shift. Tauc's line is fitted where α is 100,000 to 400,000 per cm. The index is at 1550 nm, from that spectrum alone. The index leaves out the defects' absorption, below the Tauc gap or under 0.25 eV in r²SCAN. From that cut up to the foot of the range of Tauc's fit, or to 0.2 eV above the cut if that is higher, ε₂ is capped by a curve of Tauc's form, (1 − cut/E)², which is scaled to meet the spectrum there, so that ε₂ falls to zero with no step. That shape is a choice. The cut, and the share of ε₂ that the cap keeps, are the whole glass's. A nearly gapless cell's index can be a fifth from the others'. In plain r²SCAN this cell's gap is 0.34 eV at Γ, but 0.28 eV on the spectrum's mesh, so a gap at Γ overstates its band gap.", "check_against_measurements": {"summary": "Against measurements on chalcogenide films and glasses, this method's mean error, and its root-mean-square error in a change, were: density 3% low and 4% (32 cases, and 1 with no value); Young's modulus 14% low and 20% (32 cases); index 7% high and 11% (18 cases); dielectric constant κ 4% high and 24% (8 cases, and 2 with no value); Tauc gap 22% low and 29% (27 cases). Over amorphous materials of all sorts, they were 1% high and 2% for 50 bond lengths, and 1% high and 13% for 53 coordination numbers. Between like materials the Tauc gap did no better than predicting no change. There were too few cases to judge dielectric constant κ. No formation energy or thermal conductivity was compared. The check didn't have the cap on the spectrum, or our DFT code's relaxation, spectra and levels, so the errors with those are untested.", "properties": {"density": {"bar": "met", "least_change_taken_as_resolved": "10%"}, "Young's modulus": {"bar": "missed, with an error in a change of 20%, against a bar of 13% and 44% for predicting no change", "least_change_taken_as_resolved": "22%"}, "refractive index": {"bar": "missed, with an error in a change of 11%, against a bar of 3.5% and 22% for predicting no change", "least_change_taken_as_resolved": "13%"}, "mean bond length": {"bar": "missed, with an error in a change of 2.7% among films, against a bar of 2% and 22% for predicting no change", "least_change_taken_as_resolved": "4%"}, "mean coordination number": {"bar": "missed, with an error in a change of 13% (15% among films), against a bar of 10% and 69% for predicting no change", "least_change_taken_as_resolved": "17%"}}, "failed": {"Tauc gap, between like materials": "an error in a change of 29%, against a bar of 9% and 24% for predicting no change"}}, "atoms_in_the_cell": {"Ge": 9, "S": 80, "Sb": 14}, "density_g_per_cm3": 2.854, "youngs_modulus_gpa": null, "mean_coordination": 2.311, "mean_bond_length_angstrom": 2.27, "formation_energy_ev_per_atom": -0.092, "refractive_index": 2.3, "tauc_gap_ev": 2.12, "bulk_modulus_gpa": null, "shear_modulus_gpa": null, "hse06_gap_between_levels_at_gamma_ev": 0.57, "failures": ["It gave no response to a field. As VASP had left it, its gap in r²SCAN is under 0.25 eV, which is too narrow for a finite field."], "structure_from_the_learned_potential": {"cubic_cell_side_angstrom": 14.088, "positions_angstrom": {"Ge": [[0.989, 6.683, 12.579], [5.238, 1.132, 3.986], [2.502, 7.368, 9.454], [13.722, 4.888, 8.585], [1.616, 9.424, 6.879], [13.47, 8.003, 1.186], [6.808, 1.343, 10.977], [7.993, 2.884, 4.615], [5.516, 9.374, 9.229]], "S": [[12.496, 5.933, 1.171], [1.798, 5.526, 8.459], [13.949, 10.507, 6.051], [9.816, 11.05, 12.043], [12.288, 2.731, 13.632], [5.653, 10.477, 0.769], [13.184, 12.62, 12.524], [3.031, 2.267, 7.924], [0.449, 4.642, 12.051], [3.961, 3.779, 12.295], [0.161, 13.277, 3.431], [5.868, 7.109, 12.851], [6.787, 0.934, 2.355], [13.615, 9.481, 2.768], [1.467, 13.795, 10.802], [9.699, 11.067, 9.991], [13.466, 2.942, 2.795], [9.699, 3.246, 5.896], [11.616, 10.937, 9.281], [9.446, 7.07, 12.481], [9.166, 7.639, 10.542], [12.065, 5.71, 9.772], [2.954, 3.773, 4.0], [7.919, 4.492, 3.094], [8.334, 0.373, 7.046], [12.929, 5.187, 6.509], [10.225, 0.049, 13.665], [11.071, 8.488, 7.191], [1.318, 6.934, 0.705], [5.991, 5.553, 0.182], [1.614, 0.884, 12.484], [6.921, 3.079, 9.629], [4.199, 11.042, 8.417], [4.668, 13.206, 4.81], [7.032, 1.874, 13.144], [7.96, 8.18, 1.722], [9.883, 8.91, 1.712], [11.986, 8.959, 8.984], [10.098, 13.363, 7.26], [3.222, 12.773, 1.713], [12.935, 9.235, 13.487], [2.95, 0.231, 7.67], [4.749, 0.484, 10.92], [6.975, 6.829, 5.671], [10.321, 6.789, 4.695], [12.979, 1.498, 5.904], [7.12, 8.821, 6.164], [1.513, 7.585, 5.648], [7.512, 9.144, 8.136], [2.347, 9.976, 13.746], [13.188, 7.853, 12.006], [3.633, 10.402, 6.576], [0.79, 11.989, 11.54], [6.413, 12.39, 5.48], [13.839, 13.92, 6.697], [2.879, 7.275, 11.639], [4.205, 5.293, 3.303], [3.143, 9.376, 3.173], [4.905, 8.616, 3.915], [4.111, 4.765, 0.008], [8.216, 6.069, 9.539], [1.87, 2.559, 9.591], [3.411, 2.067, 2.996], [8.481, 0.971, 3.506], [10.454, 5.911, 1.215], [14.001, 2.68, 9.048], [6.841, 13.107, 7.372], [1.726, 13.924, 6.076], [10.806, 11.916, 4.297], [9.851, 10.945, 1.379], [1.297, 9.169, 9.078], [8.312, 13.905, 10.475], [9.137, 11.923, 3.004], [5.842, 9.934, 11.273], [9.964, 11.662, 6.148], [4.597, 7.365, 8.695], [13.906, 2.773, 0.821], [13.532, 12.372, 0.432], [9.969, 3.235, 11.637], [6.012, 2.51, 5.563]], "Sb": [[13.272, 8.348, 5.046], [9.48, 2.356, 13.93], [1.133, 14.003, 1.264], [10.343, 4.659, 3.499], [10.593, 5.925, 7.013], [12.404, 0.763, 3.58], [4.056, 1.409, 13.066], [8.295, 12.942, 12.733], [12.071, 5.076, 12.352], [7.592, 8.797, 13.389], [3.933, 11.801, 13.639], [3.906, 8.619, 0.959], [7.759, 4.564, 11.413], [4.455, 6.667, 5.379]]}}, "structure_relaxed_by_dft": {"cubic_cell_side_angstrom": 14.202, "positions_angstrom": {"Ge": [[0.944, 6.75, 12.807], [5.537, 0.981, 4.104], [2.276, 7.511, 9.647], [13.736, 4.822, 8.799], [1.31, 9.538, 7.055], [13.495, 8.147, 1.304], [6.739, 1.495, 10.977], [8.274, 2.795, 4.654], [5.211, 9.535, 9.403]], "S": [[12.502, 6.108, 1.227], [1.601, 5.709, 8.566], [13.854, 10.826, 6.318], [9.357, 11.027, 11.619], [12.101, 3.02, 14.039], [5.463, 10.585, 0.753], [13.386, 12.775, 12.775], [3.155, 2.707, 8.098], [0.353, 4.728, 12.259], [3.898, 3.971, 12.526], [0.369, 13.557, 3.603], [5.858, 7.229, 12.957], [7.011, 0.882, 2.384], [13.755, 9.641, 2.84], [1.474, 14.042, 10.94], [10.06, 11.409, 9.694], [13.892, 3.03, 2.856], [10.112, 3.015, 5.864], [11.913, 10.584, 9.718], [9.599, 7.103, 12.617], [9.236, 7.778, 10.796], [11.941, 5.438, 9.932], [3.307, 3.663, 4.364], [7.98, 4.519, 3.297], [9.103, 13.702, 6.672], [12.985, 4.975, 6.691], [10.258, 14.172, 13.313], [10.891, 8.399, 7.421], [1.225, 6.988, 0.832], [6.102, 5.701, 0.184], [1.617, 1.029, 12.619], [6.945, 3.306, 9.715], [4.065, 11.177, 8.323], [4.938, 13.146, 4.868], [7.023, 2.03, 13.131], [7.875, 8.511, 1.693], [9.812, 9.195, 1.422], [11.703, 8.542, 9.233], [10.708, 12.389, 6.738], [3.328, 12.911, 1.657], [12.924, 9.319, 13.682], [3.411, 0.701, 7.702], [4.684, 0.634, 11.017], [6.921, 6.928, 6.074], [10.615, 6.556, 4.672], [13.366, 1.538, 6.215], [7.103, 8.934, 6.565], [0.915, 7.709, 5.872], [7.299, 9.244, 8.587], [2.113, 10.05, 14.017], [13.284, 7.942, 12.211], [3.384, 10.316, 6.597], [0.901, 12.217, 11.731], [6.711, 12.15, 5.086], [0.25, 14.132, 6.838], [2.796, 7.342, 11.807], [4.492, 5.229, 3.587], [3.18, 9.401, 3.332], [5.036, 8.663, 3.89], [4.226, 4.874, 0.164], [8.529, 6.205, 9.689], [2.015, 2.727, 9.808], [3.716, 2.046, 3.211], [8.822, 1.024, 3.369], [10.433, 6.18, 1.274], [0.035, 2.666, 9.317], [7.422, 12.578, 6.994], [2.175, 0.205, 6.134], [11.132, 12.17, 3.495], [9.802, 11.135, 0.788], [1.066, 9.334, 9.287], [8.173, 14.155, 10.287], [9.42, 12.385, 2.403], [5.336, 10.145, 11.477], [10.528, 11.089, 5.155], [4.358, 7.521, 8.858], [13.769, 2.465, 0.872], [13.787, 12.568, 0.566], [9.998, 3.33, 11.807], [6.439, 2.183, 5.756]], "Sb": [[12.998, 8.812, 5.188], [9.487, 2.178, 13.983], [1.274, 0.033, 1.398], [10.444, 4.608, 3.217], [10.584, 5.447, 6.863], [12.771, 0.99, 3.836], [4.048, 1.569, 13.193], [8.218, 13.062, 12.478], [12.094, 5.261, 12.475], [7.143, 9.246, 13.569], [3.692, 11.844, 13.633], [3.649, 8.632, 1.06], [7.868, 4.648, 11.584], [4.476, 6.847, 5.467]]}}, "structure_as_vasp_had_left_it": {"cubic_cell_side_angstrom": 14.105, "positions_angstrom": {"Ge": [[1.066, 6.694, 12.643], [5.253, 1.075, 3.934], [2.451, 7.423, 9.508], [13.708, 4.869, 8.634], [1.539, 9.484, 6.959], [13.429, 8.006, 1.247], [6.828, 1.288, 11.06], [7.985, 2.876, 4.616], [5.445, 9.425, 9.297]], "S": [[12.46, 5.948, 1.193], [1.744, 5.589, 8.495], [13.887, 10.593, 6.159], [9.735, 10.898, 11.962], [12.277, 2.889, 13.744], [5.513, 10.504, 0.759], [13.311, 12.505, 12.382], [3.071, 2.301, 7.914], [0.458, 4.696, 12.038], [4.006, 3.894, 12.278], [0.169, 13.341, 3.35], [5.952, 7.147, 12.921], [6.857, 0.848, 2.347], [13.638, 9.526, 2.775], [1.52, 13.918, 10.725], [9.975, 11.273, 9.933], [13.692, 2.955, 2.774], [9.708, 3.225, 5.907], [11.862, 10.702, 9.409], [9.624, 6.906, 12.521], [9.147, 7.603, 10.725], [11.919, 5.47, 9.817], [3.009, 3.769, 3.966], [7.876, 4.51, 3.113], [8.318, 0.271, 6.988], [12.901, 5.196, 6.568], [10.327, 0.006, 13.605], [10.926, 8.488, 7.174], [1.286, 6.89, 0.779], [6.069, 5.581, 0.207], [1.607, 0.968, 12.427], [6.968, 3.043, 9.711], [4.178, 11.111, 8.447], [4.639, 13.163, 4.736], [7.044, 1.874, 13.223], [7.873, 8.372, 1.91], [9.832, 8.98, 1.775], [11.839, 8.695, 9.014], [10.097, 13.318, 7.266], [3.272, 12.866, 1.436], [12.835, 9.177, 13.528], [2.961, 0.268, 7.628], [4.76, 0.433, 11.029], [7.009, 6.901, 5.759], [10.426, 6.713, 4.582], [12.993, 1.534, 5.848], [7.145, 8.888, 6.301], [1.405, 7.63, 5.748], [7.477, 9.166, 8.304], [2.186, 9.92, 13.814], [13.26, 7.844, 12.054], [3.55, 10.456, 6.625], [0.998, 12.057, 11.435], [6.402, 12.331, 5.359], [13.882, 13.975, 6.599], [2.947, 7.274, 11.679], [4.241, 5.313, 3.304], [3.114, 9.383, 3.27], [4.915, 8.639, 3.924], [4.19, 4.8, 0.03], [8.386, 6.036, 9.632], [1.936, 2.598, 9.587], [3.48, 2.096, 2.908], [8.563, 1.006, 3.488], [10.413, 5.94, 1.223], [14.076, 2.663, 9.063], [6.832, 13.008, 7.27], [1.766, 14.007, 6.01], [10.939, 12.115, 4.253], [9.93, 10.991, 1.358], [1.229, 9.23, 9.175], [8.322, 13.857, 10.502], [9.323, 12.146, 2.925], [5.687, 10.013, 11.381], [10.104, 11.678, 6.094], [4.542, 7.427, 8.726], [13.934, 2.738, 0.766], [13.624, 12.285, 0.276], [9.979, 3.203, 11.73], [6.001, 2.42, 5.554]], "Sb": [[13.228, 8.452, 5.096], [9.459, 2.249, 13.995], [1.114, 14.0, 1.142], [10.327, 4.578, 3.408], [10.517, 5.899, 6.9], [12.452, 0.846, 3.497], [4.012, 1.533, 13.091], [8.385, 12.849, 12.744], [12.088, 5.227, 12.331], [7.306, 9.087, 13.649], [3.809, 11.655, 13.374], [3.694, 8.542, 1.057], [7.813, 4.497, 11.527], [4.507, 6.664, 5.394]]}}, "notes_on_the_results": {"why_null": "Values of youngs_modulus_gpa, bulk_modulus_gpa and shear_modulus_gpa that aren't known to be sound are left out."}, "run_times": ["melt and quench on a learned NEP in LAMMPS, and an anneal on PET-MAD-S 1.6, 6 runs (97 to 103 atoms): 1,165 to 1,526 s each on 4 vCPUs (AMD EPYC).", "r²SCAN+rVV10 relaxation in our DFT code, 6 runs (97 to 103 atoms): 54 to 179 s each on 8 vCPUs (AMD EPYC).", "r²SCAN optical spectrum and HSE06 levels in our DFT code, 6 runs (97 to 103 atoms): 56 to 153 s each on 16 vCPUs (AMD EPYC, Intel Xeon)."]}